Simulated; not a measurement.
{"title": "A matched pair for the selective deposition of HfO₂: HfCp(NMe₂)₃, with aniline as the inhibitor, on Cu(111) and on SiO₂", "precursor": "HfCp(NMe₂)₃ [(cyclopentadienyl)tris(dimethylamido)hafnium]", "inhibitor": "aniline", "co-reactant": "H₂O [water]", "series": ["Selective deposition: each precursor, after aniline, on two surfaces. The first is bare Cu(111), and the second is amorphous SiO₂ with 4.1 OH per nm²", "Selective deposition: HfCp(NMe₂)₃ [(cyclopentadienyl)tris(dimethylamido)hafnium], after each inhibitor, on two surfaces. The first is bare Cu(111), and the second is amorphous SiO₂ with 4.1 OH per nm²"], "method": "Plane-wave PAW DFT, on periodic slabs. Learned potentials quenched any glass and proposed the poses and paths, and r²SCAN+rVV10 refined the lowest, so it gives the structures, bond lengths and charges. The other functionals' energies are single points on those structures, with hybrids only where the slab has a gap. A lower pose or path may exist, and only a few sorts of first reaction were searched. On a layer those were up to three sorts at what is left of the surface, and one attack on the inhibitor.", "known_errors": "Such calculations failed our test of whether they predict a measured selectivity. A kinetic rule, which we fixed beforehand, turned their energies into a call of growth on one surface, on the other, or with no selectivity. It was right for 22 of 50 published cases (44%), where always saying “no selectivity” is right for 25. Of the 25 selective cases it got 6 and had 3 backwards, and it called 9 of the other 25 selective. Where all the functionals agreed it was right for 19 of 38. On 24 further cases it got 11, as does that same guess. This tests the slabs, the energies and that rule together, and says nothing of any one energy's accuracy. The simpler comparisons of rates that are given here weren't tested themselves, and neither they nor the methods' agreement should be read as a forecast of whether or where a film grows. Each surface is one small, ideal patch, which is taken to stay as it is. A rate is that of the most reactive site that was found, however scarce, so a face with few such sites can seem as reactive as one with many. Steps, grain boundaries, dirt, later reactions, the precursor's decomposition in the gas and the growth of nuclei are left out, so a ratio of first steps' rates isn't a film's selectivity. This method's transition states missed our check against measurements: r²SCAN+rVV10 put 18 of 19, mostly of small molecules on silicon and metals, lower against the gas than experiments do, and was off by 0.38 eV on average (76% of their mean size, or 3.7 decades in a rate at 250 °C), and rev-vdW-DF2 by 0.30 eV (59%). A second check judged r²SCAN+rVV10's mean errors by pass marks that we fixed beforehand. Its measurements are mostly of small molecules, and its desorptions mostly of weakly bound ones, near 200 K. The 55 free-energy barriers to desorption from metals were 22% off, mostly too high, which passes, but is no better than guessing one value for all (rev-vdW-DF2 was 30% off, mostly too low, and misses). Without Au and Ag r²SCAN+rVV10's error is 32%, which would miss. The 31 on bare oxides and graphite were 18% off, which passes (rev-vdW-DF2 was 29% off, and misses). The 20 prefactors of desorption were 1.5 decades off, mostly too high, which only just passes, but is no better than guessing one value for all. The 16 free-energy barriers to a first reaction on metals were 26% off, mostly too low, which misses (rev-vdW-DF2 was 26% off, mostly too low, and misses). The 14 free-energy barriers to a layer's decomposition on metals were 51% off, mostly too high, which misses, and is no better than guessing one value for all (rev-vdW-DF2 was 50% off, and misses). The worst was four times too high, in a perfect layer that left its fragments no free site, and 3 more layers gave no value. The 10 chances that a precursor reacts at a collision were 4.2 decades off, too high in 8, which misses, and is no better than guessing one value for all (rev-vdW-DF2 was 4.0 decades off, too high in 8, and misses). About half of those references are our estimates from the dose that saturates a face, whereas the calculation is for its best site. The 12 chances that H₂ or CH₄ reacts at a collision with a metal were 1.6 decades off, too high in 12, which passes (rev-vdW-DF2 was 1.0 decades off, too high in 10, and passes). The 43 full layers' densities were 27% off, which misses. On metals the outcome was right for 42 of 43 molecules that react on heating, and 18 of 27 that leave whole, which misses. Another 5 of its slowest cases hadn't ended. No rate was checked for a precursor of Mo, Ru or Hf, on a native oxide, or for any precursor on a layer. The SiO₂ slab isn't in its lowest form. The values here count from the slab as it was prepared, unless they say otherwise.", "definitions": "Energies are electronic ones, in eV, with no zero-point term. A binding energy, a top and a reaction energy count from the surface and the molecule apart, and are negative where they lie lower. A reaction's top is its highest saddle, or what stands in for one, and its products may lie higher still. Its barrier is that top above the whole molecule's bound state, as it's given. No barrier was searched between that state and the gas or a path's start, so the desorption barrier is taken as the binding's size. A reaction's values are those of the site where its path was followed, and its product may lie lower at another. A table of the fastest reaction's rates takes each method's own fastest at each temperature. But on a layer each reaction's way in from the gas was followed too, and gives the top where it's the harder step. A layer's loss counts from the intact layer, with any co-reactant apart. It's that of one of the better-held molecules, so a weaker one may go sooner, and the last ones later. A method that has no value for it is given r²SCAN+rVV10's in the fates. Those and the uptakes are a freshly dosed layer's, before any co-reactant. A star marks what is bound to the surface, and ·H a molecule or ligand that has taken up a hydrogen.", "rates": {"about": "Rates are by transition-state theory, from each named method's energies on r²SCAN+rVV10's structures, with a value for each temperature. The spread is the range of the methods' logarithms. rev-vdW-DF2 and optB88-vdW are close kin, so their agreement shows little. Gases are ideal, with their translation, rigid rotation, symmetry number and spin. Calculated vibrations are r²SCAN+rVV10's harmonic ones, of the whole molecule and of the surface's light atoms that it engages. A small imaginary one counts as real, and any under 50 cm⁻¹ is raised to that. Estimated vibrations come from a rule of ours, which turns a gas's rigid motions into soft vibrations and is fitted to calculated ones, so their prefactors are only typical ones. On 919 calculated states, most of them outside that fit, it misses the free energy's thermal part by 12% on average (about 13-fold in a rate at 280 °C), and by far more with bulky ligands, so it's shifted to match a like calculated state where there is one. For a bulky precursor that is bonded or reacting on an insulator's layer, that shift instead comes from fits of ours to how tightly its structure is held, made on about 4,000 calculated states. With each face left out in turn, they miss those states' thermal part by 5% on average (about threefold in a rate at 250 °C). They're less sure in the most crowded states, and at a top that is no saddle. On a conductor's layer the same fits are used, and are less sure, since they were made on insulators. They're corrected there by half of their mean miss on the clean face, for that precursor or else for others. Every site is taken to cover 0.2 nm², to match the calculated one, to ignore its neighbours and to trap each molecule that strikes it while it's empty. Desorption follows from that by detailed balance. “At once” marks a constant over kT/h, about 10¹³ s⁻¹, where this theory fails and no spread is given. A reaction's rate is how fast an unreacted site is converted for good, if that were its only reaction. A product can fall back until its by-product leaves, or until a further step uses it up, which is assumed to take a second. Only the time that a site spends unreacted is counted, so a rate can exceed that step's. A layer's group that leaves as a molecule counts as lost only once it's in the gas. An H atom that splits off an arriving molecule on a metal is assumed not to return. The rate includes the wait for a molecule, so it can't exceed the collisions, and methods that all reach that limit may still differ on the barrier. Tunnelling, other conformers and a weakly bound molecule's free gliding are left out, so the spread isn't the whole error. These are single steps on an ideal face, and not rates of growth.", "celsius": [150, 250, 350], "pressures_Pa": {"precursor": 10, "inhibitor": 100, "co-reactant": 100}}, "surfaces": {"Cu(111)": {"is": "bare Cu(111)", "work_function_eV": {"r²SCAN+rVV10": 4.93}}, "SiO₂": {"is": "amorphous SiO₂ with 4.1 OH per nm²", "note": "This is one patch of 1.5 nm² of one glass, whose sites differ from each other and from other patches'. It has strained small rings, and hollows about 5 Å deep.", "slab's_band_edges_from_the_vacuum_eV": {"r²SCAN+rVV10": {"highest_filled": -8.15, "lowest_empty": -1.93}, "HSE06-D3(BJ)": {"highest_filled": -9.09, "lowest_empty": -1.75}}}}, "precursor_on_the_clean_surfaces": {"Cu(111)": {"cell": "0.88 nm², 64 atoms before the gas, 4×4 k-points and 510 eV", "doubts": ["Some of these results are doubtful; see the notes after them."], "whole_molecule": {"held_by": "3 bonds between its N and the face's Cu and 3 bonds between its Hf and the face's Cu", "shortest_distances_Å": {"its N to the face's Cu": 2.24, "its Hf to the face's Cu": 3.09}, "its_most_stretched_bond": "Hf–N, by 4%", "bader_charge_of_the_bound_molecule_e": 0.0, "binding_energy_eV": {"r²SCAN+rVV10": -1.37, "rev-vdW-DF2": -0.8, "optB88-vdW": -1.01, "spread": "0.57 eV (42%)"}, "vibrations": "calculated", "desorption": {"log10_prefactor_per_second_at_250_C": 21.4, "log10_rate_constant_per_second": {"r²SCAN+rVV10": [5.9, 8.9, 10.8], "rev-vdW-DF2": [12.6, "at once", "at once"], "optB88-vdW": [10.1, 12.3, "at once"], "spread": [6.7, null, null]}}}, "fastest_reaction_by_r²SCAN+rVV10_at_250_C": {"equation": "HfCp(NMe₂)₃ → C₁₁H₂₂HfN₃* + H*, by C–H scission", "doubts": ["Some of these results are doubtful; see the notes after them."], "sort": "scission of one of its C–H bonds", "lengths_at_its_top_Å": {"C–H, parting": 1.83}, "bader_charge_of_the_gas's_atoms_at_its_end_e": 0.03, "reaction_energy_eV": {"r²SCAN+rVV10": -0.87, "rev-vdW-DF2": -0.5, "optB88-vdW": -0.7, "spread": "0.37 eV (43%)"}, "vibrations": "calculated", "log10_prefactor_per_second_at_250_C": 15.0, "notes_on_the_results": {"doubts": ["By r²SCAN+rVV10 at 250 °C its H could return within a second, so its rate holds only if that H is carried off."]}}, "other_reactions": [{"equation": "HfCp(NMe₂)₃ → Hf(C₅H₅)(NMe₂)₂* + NMe₂*", "doubts": ["Some of these results are doubtful; see the notes after them."], "r²SCAN+rVV10": {"reaction_energy_eV": -1.3}, "notes_on_the_results": {"doubts": ["At 250 °C its product mostly falls back.", "On its path the molecule comes near its periodic image, so the values include that contact."]}}, {"equation": "HfCp(NMe₂)₃ → Hf(NMe₂)₃* + C₅H₅*", "doubts": ["Some of these results are doubtful; see the notes after them."], "r²SCAN+rVV10": {"reaction_energy_eV": -1.75}, "notes_on_the_results": {"doubts": ["Another proposed path, which might be lower, came to nothing in DFT.", "On its path the molecule comes near its periodic image, so the values include that contact.", "Its reaction energy is that of a lower form of the product, to which no way was calculated."]}}], "notes_on_the_results": {"doubts": ["The bound molecule comes within 2.3 Å of its periodic image, so its energy includes that contact."]}}, "SiO₂": {"cell": "1.45 nm², 101 atoms before the gas, 1×1 k-points and 540 eV", "doubts": ["Some of these results are doubtful; see the notes after them."], "whole_molecule": {"held_by": "1 hydrogen bond between its N and the face's H", "shortest_distances_Å": {"its N to the face's H": 1.6}, "its_most_stretched_bond": "Hf–N, by 5%", "bader_charge_of_the_bound_molecule_e": 0.15, "binding_energy_eV": {"r²SCAN+rVV10": -1.3, "rev-vdW-DF2": -1.15, "optB88-vdW": -1.51, "HSE06-D3(BJ)": -1.37, "ωB97M-V": -1.32, "spread": "0.36 eV (28%)"}, "vibrations": "calculated", "desorption": {"log10_prefactor_per_second_at_250_C": 20.6, "log10_rate_constant_per_second": {"r²SCAN+rVV10": [6.2, 9.0, 10.9], "rev-vdW-DF2": [8.0, 10.4, 12.0], "optB88-vdW": [3.7, 6.9, 9.1], "HSE06-D3(BJ)": [5.4, 8.3, 10.3], "ωB97M-V": [6.0, 8.8, 10.7], "spread": [4.3, 3.5, 2.9]}}}, "fastest_reaction_by_r²SCAN+rVV10_at_250_C": {"equation": "O–H* + HfCp(NMe₂)₃ → O–Hf(C₅H₅)(NMe₂)₂* + HNMe₂", "sort": "exchange of its NMe₂ with the face's O–H", "lengths_at_its_top_Å": {"O–H, parting": 1.85, "H–N, forming": 1.02, "Hf–O, forming": 2.92}, "reaction_energy_with_the_by_product_in_the_gas_eV": {"r²SCAN+rVV10": -1.74, "rev-vdW-DF2": -1.66, "optB88-vdW": -1.95, "HSE06-D3(BJ)": -1.9, "ωB97M-V": -1.85, "spread": "0.29 eV (17%)"}, "desorption_barrier_of_the_by_product_eV": {"r²SCAN+rVV10": 0.58, "rev-vdW-DF2": 0.46, "optB88-vdW": 0.57, "HSE06-D3(BJ)": 0.44, "ωB97M-V": 0.62, "spread": "0.18 eV (31%)"}, "vibrations": "calculated"}, "other_reactions": [{"equation": "O–H* + HfCp(NMe₂)₃ → O–Hf(NMe₂)₃* + CpH", "doubts": ["Some of these results are doubtful; see the notes after them."], "r²SCAN+rVV10": {"reaction_energy_with_the_by_product_in_the_gas_eV": -0.67}, "notes_on_the_results": {"doubts": ["Another proposed path, which might be lower, came to nothing in DFT."]}}], "notes_on_the_results": {"doubts": ["One of its paths starts from a minimum at about -1.8 eV in r²SCAN+rVV10, which lies below the bound molecule but wasn't counted as whole. A molecule that settles there is held more firmly, and may face higher barriers, than is given."]}}}, "inhibitor_on_the_clean_surfaces": {"Cu(111)": {"cell": "0.88 nm², 64 atoms before the gas, 4×4 k-points and 510 eV", "whole_molecule": {"held_by": "1 bond between its N and the face's Cu", "shortest_distances_Å": {"its N to the face's Cu": 2.21}, "bader_charge_of_the_bound_molecule_e": 0.06, "binding_energy_eV": {"r²SCAN+rVV10": -1.18, "rev-vdW-DF2": -0.86, "optB88-vdW": -0.96, "spread": "0.32 eV (27%)"}, "vibrations": "calculated", "desorption": {"log10_prefactor_per_second_at_250_C": 17.2, "log10_rate_constant_per_second": {"r²SCAN+rVV10": [4.3, 6.8, 8.4], "rev-vdW-DF2": [8.1, 9.8, 11.0], "optB88-vdW": [6.9, 8.9, 10.2], "spread": [3.8, 3.0, 2.6]}}}, "fastest_reaction_by_r²SCAN+rVV10_at_250_C": {"equation": "aniline → NHPh* + H*, by N–H scission", "doubts": ["Some of these results are doubtful; see the notes after them."], "sort": "scission of its N–H bond", "lengths_at_its_top_Å": {"N–H, parting": 1.62}, "bader_charge_of_the_gas's_atoms_at_its_end_e": -0.78, "reaction_energy_eV": {"r²SCAN+rVV10": -0.78, "rev-vdW-DF2": -0.26, "optB88-vdW": -0.29, "spread": "0.52 eV (67%)"}, "vibrations": "calculated", "log10_prefactor_per_second_at_250_C": 12.5, "notes_on_the_results": {"doubts": ["By r²SCAN+rVV10 at 250 °C its H could return within a second, so its rate holds only if that H is carried off.", "Its reaction energy is that of a lower form of the product, to which no way was calculated."]}}, "other_reactions": [{"equation": "aniline → C₆H₆N* + H*, by C–H scission", "r²SCAN+rVV10": {"reaction_energy_eV": -0.48}}]}, "SiO₂": {"cell": "1.45 nm², 101 atoms before the gas, 1×1 k-points and 540 eV", "whole_molecule": {"held_by": "1 hydrogen bond between its N and the face's H", "shortest_distances_Å": {"its N to the face's H": 1.73}, "bader_charge_of_the_bound_molecule_e": 0.11, "binding_energy_eV": {"r²SCAN+rVV10": -1.13, "rev-vdW-DF2": -1.03, "optB88-vdW": -1.3, "HSE06-D3(BJ)": -1.16, "ωB97M-V": -1.17, "spread": "0.27 eV (24%)"}, "vibrations": "calculated", "desorption": {"log10_prefactor_per_second_at_250_C": 17.4, "log10_rate_constant_per_second": {"r²SCAN+rVV10": [5.1, 7.5, 9.0], "rev-vdW-DF2": [6.3, 8.5, 9.9], "optB88-vdW": [3.1, 5.8, 7.7], "HSE06-D3(BJ)": [4.7, 7.2, 8.8], "ωB97M-V": [4.7, 7.1, 8.7], "spread": [3.2, 2.7, 2.2]}}}, "fastest_reaction_by_r²SCAN+rVV10_at_250_C": {"equation": "OH* + aniline → NHPh* + H₂O", "doubts": ["Some of these results are doubtful; see the notes after them."], "sort": "condensation of its N–H with the face's O–H group", "lengths_at_its_top_Å": {"N–H, parting": 1.34, "O–H, parting": 1.34, "Si–N, forming": 1.85, "H–O, forming": 1.18}, "desorption_barrier_of_the_by_product_eV": {"r²SCAN+rVV10": 0.5, "rev-vdW-DF2": 0.38, "optB88-vdW": 0.46, "HSE06-D3(BJ)": 0.39, "ωB97M-V": 0.47, "spread": "0.12 eV (24%)"}, "vibrations": "calculated", "log10_prefactor_per_second_at_250_C": 11.8, "notes_on_the_results": {"doubts": ["An approximate top stands in for its transition state, so its rate is rough.", "Its top is a saddle that a separate search of ours found, and wasn't converged again here."]}}, "other_reactions": [{"equation": "aniline → NHPh* + H*, by N–H scission, opening one of the face's Si–O bonds", "r²SCAN+rVV10": {"reaction_energy_eV": -0.46}, "notes_on_the_results": {"doubts": ["At 250 °C its product mostly falls back."]}}]}}, "inhibitor_layers": {"Cu(111)": {"form": "a layer of C₆H₆N from aniline, held by N–Cu bonds (aniline → C₆H₆N* + ½ H₂)", "height_Å": 6.4, "bonds_to_the_face": {"N–Cu": {"for_each_molecule": 2.0, "mean_Å": 2.04}}, "share_of_the_face_hidden_from_above": 1.0, "widest_opening_from_above_Å": 0.1, "widest_opening_with_one_missing_Å": 1.8, "energy_of_adding_the_first_eV": {"r²SCAN+rVV10": -0.46, "rev-vdW-DF2": -0.1, "optB88-vdW": -0.18, "spread": "0.36 eV (78%)"}, "loss_by_H₂O": {"equation": "C₆H₆N* + H₂O → aniline + OH*", "doubts": ["Some of these results are doubtful; see the notes after them."], "reaction_energy_with_the_by_product_in_the_gas_eV": {"r²SCAN+rVV10": 0.24, "rev-vdW-DF2": 0.18, "optB88-vdW": 0.34, "spread": "0.16 eV (67%)"}, "the_same_with_the_product_settled_to_a_lower_form_which_the_rates_do_not_use_eV": {"r²SCAN+rVV10": 0.1, "rev-vdW-DF2": 0.03, "optB88-vdW": 0.17, "spread": "0.14 eV (140%)"}, "vibrations": "calculated", "log10_rate_per_molecule_per_second": {"r²SCAN+rVV10": [0.7, 0.9, 1.0], "rev-vdW-DF2": [-0.9, -0.4, 0.0], "optB88-vdW": [-0.5, 0.0, 0.3], "spread": [1.6, 1.3, 1.0]}, "notes_on_the_results": {"doubts": ["The layer is crowded, in that its weakest molecule gains 0.6 eV less than a lone one in r²SCAN+rVV10. Any one molecule's loss can relieve that, so a fast loss may only thin the layer."]}}, "notes_on_the_results": {"doubts": ["At 200 °C, with the inhibitor at 100 Pa and what it gives off at 0.1 Pa, this layer's free energy is about 1.2 eV a cell above that of the clean face, by r²SCAN+rVV10 and a lone molecule's thermal terms. So it would fill only with more of the inhibitor, or less of that gas."]}}, "SiO₂": {"form": "a layer of C₆H₆N from aniline, held by N–Si bonds, in place of some of the face's OH (aniline + OH* → C₆H₆N* + H₂O)", "molecules_in_the_cell": 5, "molecules_per_nm2": 3.4, "height_Å": 3.9, "bonds_to_the_face": {"N–Si": {"mean_Å": 1.7}}, "hydrogen_bonds": {"the face's O–H to its N": {"for_each_molecule": 0.2, "mean_Å": 1.78}, "its N–H to the face's O": {"for_each_molecule": 0.2, "mean_Å": 2.17}}, "share_of_the_face_hidden_from_above": 0.81, "widest_opening_from_above_Å": 3.2, "widest_opening_with_one_missing_Å": 4.3, "energy_of_adding_the_first_eV": {"r²SCAN+rVV10": 0.11, "rev-vdW-DF2": 0.12, "optB88-vdW": -0.07, "HSE06-D3(BJ)": -0.05, "ωB97M-V": 0.0, "spread": "0.19 eV (173%)"}, "notes_on_the_results": {"doubts": ["By r²SCAN+rVV10 this form wouldn't be taken up in 100 s at 100 Pa and then stay for a second, between 100 and 300 °C, so the layer may not form.", "At 200 °C, with the inhibitor at 100 Pa and what it gives off at 0.1 Pa, this layer's free energy is about 0.4 eV a cell above that of a layer of 1 molecule, by r²SCAN+rVV10 and a lone molecule's thermal terms. So it would fill only with more of the inhibitor, or less of that gas."]}}}, "precursor_on_a_full_layer": {"Cu(111)": {"note": "These take the layer as given, though r²SCAN+rVV10 doesn't show it to stay at 350 °C.", "cell": "1.48 nm², with 212 atoms in the slab and its layer, 2×2 k-points and a cutoff of 510 eV", "not_searched": ["The clean face's reaction HfCp(NMe₂)₃ → Hf(NMe₂)₃* + C₅H₅* wasn't searched here.", "The products of scission of its Hf–NMe₂ bond didn't keep their bonds as DFT relaxed them."], "whole_molecule": {"held_by": "no bond or hydrogen bond, going by distances", "shortest_distances_Å": {"its H to an inhibitor's H": 2.17}, "height_of_its_Hf_above_the_undisturbed_layer's_highest_heavy_atom_Å": 4.2, "bader_charge_of_the_bound_molecule_e": 0.0, "binding_energy_eV": {"r²SCAN+rVV10": -0.64, "rev-vdW-DF2": -0.53, "optB88-vdW": -0.79, "spread": "0.26 eV (41%)"}, "vibrations": "estimated", "desorption": {"log10_rate_constant_per_second": {"r²SCAN+rVV10": [12.9, "at once", "at once"], "rev-vdW-DF2": ["at once", "at once", "at once"], "optB88-vdW": [11.0, 12.5, "at once"]}}}}, "SiO₂": "It wasn't calculated, since this layer isn't shown to stay at any of these temperatures, by any of the methods."}, "precursor_on_a_layer_with_one_molecule_missing": {"Cu(111)": {"note": "These take the layer as given, though r²SCAN+rVV10 doesn't show it to stay at 350 °C.", "cell": "1.48 nm², with 199 atoms in the slab and its layer, 2×2 k-points and a cutoff of 510 eV", "not_searched": ["The clean face's reaction HfCp(NMe₂)₃ → Hf(NMe₂)₃* + C₅H₅* wasn't searched here.", "The products of scission of its Hf–NMe₂ bond didn't keep their bonds as DFT relaxed them."], "whole_molecule": {"held_by": "no bond or hydrogen bond, going by distances", "shortest_distances_Å": {"its H to an inhibitor's H": 2.31}, "height_of_its_Hf_above_the_undisturbed_layer's_highest_heavy_atom_Å": 4.1, "bader_charge_of_the_bound_molecule_e": 0.0, "binding_energy_eV": {"r²SCAN+rVV10": -0.61, "rev-vdW-DF2": -0.55, "optB88-vdW": -0.82, "spread": "0.27 eV (44%)"}, "vibrations": "estimated", "desorption": {"log10_rate_constant_per_second": {"r²SCAN+rVV10": ["at once", "at once", "at once"], "rev-vdW-DF2": ["at once", "at once", "at once"], "optB88-vdW": [10.6, 12.3, "at once"]}}}, "fastest_reaction_by_r²SCAN+rVV10_at_250_C": {"equation": "HfCp(NMe₂)₃ → C₁₁H₂₂HfN₃* + H*, by C–H scission", "doubts": ["Some of these results are doubtful; see the notes after them."], "sort": "scission of one of its C–H bonds", "lengths_at_its_top_Å": {"C–H, parting": 1.76}, "reaction_energy_eV": {"r²SCAN+rVV10": 0.09, "rev-vdW-DF2": 0.31, "optB88-vdW": -0.04, "spread": "0.35 eV"}, "vibrations": "estimated", "log10_prefactor_per_second_at_250_C": 9.9, "notes_on_the_results": {"doubts": ["Its saddle wasn't followed down to the reactants and the products.", "Its product has a HfC₁₁H₂₂N₃ with no bond to the face or the layer. Whether that would stay wasn't calculated."]}}}, "SiO₂": "It wasn't calculated, since this layer isn't shown to stay at any of these temperatures, by any of the methods."}, "comparison": {"about": "These are calculated steps on ideal slabs, and no forecast of whether or where a film grows, even where the methods agree. A rule that we built on such steps called 22 of 50 published cases of selective deposition rightly (44%), where always saying “no selectivity” gets 25. What follows comes from the same states as the rates above. The precursor's uptake is how often an empty site gains it for at least a second. Where the bound molecule stays that long, every collision is assumed to count, less any that a calculated saddle before that state turns back. Otherwise it's the collisions times the chance of its likeliest reaction that leaves its central atom there. It has a range where a product can fall back or carry that atom off, or where the whole molecule, if it ignored its neighbours, would fill most sites but leaves within a second, as the further step that uses that state up takes a second or no time. Where r²SCAN+rVV10 has a by-product leave within that second, its calculated exit is the further step, and gives no range. By our own criterion the inhibitor stays where a lone molecule takes the layer's form within 100 s at 100 Pa, and then can't return to the gas within a second. A form that loses an H to a metal, or an acidic one to a bare metallic nitride's N or a metal's adsorbed O (whose hop to the metal is assumed), stays instead unless it's over 0.2 eV uphill in free energy, with that H adsorbed or gone as H₂ at 0.1 Pa, and always where we lack the H's energy. The layer is then taken to be complete, unless heat removes one of its molecules, or takes one over the top of a scission on a metal (other than a β hydrogen's), within a second, which may only thin it, and the precursor then has no rate. Nor has it where a form that wouldn't last crosses such a top, or loses one of two fragments other than H, sooner than it returns to the gas. Otherwise, where no form stays the surface is taken to be clean, though a few molecules may still break there, and where only another form does, whose layer wasn't calculated, the precursor has no rate. A layer is full by our own cut-off on what a further molecule gains, and a missing molecule's site is as it was before the inhibitor came. Further bonds, cross-links and reactions of a molecule's leftover ligands are left out, and only a few sorts of loss were searched. A form that has given off a by-product is assumed not to return, though on a hydroxylated oxide it might, by taking a neighbouring OH's proton.", "the_inhibitor's_fate": {"Cu(111)": {"note": "These leave out its decomposition, which has no calculated rate.", "r²SCAN+rVV10": ["stays but may not fill its layer", "stays only if its by-product can't return", "doesn't stay"], "rev-vdW-DF2": ["doesn't stay", "doesn't stay", "doesn't stay"], "optB88-vdW": ["doesn't stay", "doesn't stay", "doesn't stay"]}, "SiO₂": {"r²SCAN+rVV10": ["reacts too slowly to stay", "reacts too slowly to stay", "reacts too slowly to stay"], "rev-vdW-DF2": ["reacts too slowly to stay", "reacts too slowly to stay", "reacts too slowly to stay"], "optB88-vdW": ["reacts too slowly to stay", "reacts too slowly to stay", "reacts too slowly to stay"], "HSE06-D3(BJ)": ["reacts too slowly to stay", "reacts too slowly to stay", "reacts too slowly to stay"], "ωB97M-V": ["reacts too slowly to stay", "reacts too slowly to stay", "reacts too slowly to stay"]}}, "log10_of_the_precursor's_uptake_on_Cu(111)_over_that_on_SiO₂": {"without the inhibitor": {"r²SCAN+rVV10": [0.0, -0.1, -0.8], "rev-vdW-DF2": [-1.6, -2.5, -3.1], "optB88-vdW": [-0.1, -0.8, -1.6], "spread": [1.6, 2.4, 2.3]}}, "at_250_C": {"the inhibitor": "By r²SCAN+rVV10, on Cu(111) the inhibitor stays only if its by-product can't return, and on SiO₂ it reacts too slowly to stay. On Cu(111) the layer's form lasts only if the H that it loses is carried off. On Cu(111) H₂O removes a better-held molecule of the layer in about 10^-1 s (C₆H₆N* + H₂O → aniline + OH*, +0.2 eV), which may only thin it, as it's crowded. What that leaves can differ from the calculated gap. On Cu(111) the full layer's free energy is about 1.7 eV a cell above that of the clean face, with its by-product at 0.1 Pa, so it may not fill. On Cu(111) no rate is given for the layer's loss by heat. On SiO₂ the inhibitor would react in about 10^4.9 s, so a longer dose or a slightly lower barrier would leave some of it. On SiO₂ the inhibitor's own barrier is rough, as its top is no saddle. By rev-vdW-DF2 and optB88-vdW, on Cu(111) it doesn't stay.", "without the inhibitor": "By r²SCAN+rVV10, on Cu(111) the precursor is taken up by reacting (HfCp(NMe₂)₃ → C₁₁H₂₂HfN₃* + H*, by C–H scission), at about 10^4 s⁻¹. On Cu(111) that holds only if the H that it loses doesn't return, which is unlikely unless it reacts further, as the step is uphill in free energy even with that H gone as H₂. On SiO₂ the precursor is taken up by reacting (O–H* + HfCp(NMe₂)₃ → O–Hf(C₅H₅)(NMe₂)₂* + HNMe₂), at about 10^4 s⁻¹. Its calculated uptake is within tenfold on the two by r²SCAN+rVV10 and optB88-vdW, but at least tenfold faster on SiO₂ by rev-vdW-DF2. It's over 1 s⁻¹ on both by all 3 methods."}}, "run_times": {"about": "Measured hours of all the calculations that this pair draws on, most of which other records share. A card is a GPU.", "programs": ["dft", "dft", "PET-MAD-S 1.6.0", "dft-python", "simple-dftd3 1.7"], "r²SCAN+rVV10": {"core_hours": 1909.85, "card_hours": 0.39}, "rev-vdW-DF2": {"core_hours": 228.03}, "optB88-vdW": {"core_hours": 229.22}, "HSE06-D3(BJ)": {"core_hours": 5.13, "card_hours": 0.17}, "ωB97M-V": {"core_hours": 23.18, "card_hours": 0.33}, "searches, and other runs": {"core_hours": 821.63, "card_hours": 0.25}}}